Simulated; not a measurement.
{"formula": "SbO(AsO4)", "space_group": "P2_12_12_1", "property": "surface energy and band edges", "of": {"face": "(0 1 0)", "termination": "O, with O at 0.27 Å and Sb at 0.48 Å beneath it as cut"}, "method": {"name": "r²SCAN on a slab", "program": "dft"}, "notes": ["The cut breaks 8.8 Sb–O (1.92 to 2.01 Å) bonds per nm², for the two new faces together.", "The slab is bare and stoichiometric. A learned potential (PET-OMat) chose its cut and starting positions, from which r²SCAN relaxed it.", "The values leave out spin–orbit coupling.", "The remaining notes are on the crystal's structure and ground state.", "The gap in r²SCAN is typically 20 to 30% too narrow, by our tests."], "caution": "Some of these results are doubtful; see the notes after them.", "structure": {"cell": {"a": 4.923, "b": 8.789, "c": 9.215}, "sites": [["Sb", "4a", 0.1171, 0.152, 0.3972], ["As", "4a", 0.1069, 0.5291, 0.7879], ["O", "4a", 0.0503, 0.5011, 0.9675], ["O", "4a", 0.0797, 0.8243, 0.0283], ["O", "4a", 0.1778, 0.6123, 0.2454], ["O", "4a", 0.1869, 0.0201, 0.8061], ["O", "4a", 0.2226, 0.706, 0.7494]], "relaxed_in": "r²SCAN", "starting_structure": "a calculated one from the Materials Project", "slab": {"atoms": 56, "thickness_A": 17.6, "surface_cell": {"a": 4.92, "b": 9.21, "gamma": 90.0}}}, "values": {"surface_energy_J_per_m2": null, "ionisation_energy_eV": null, "electron_affinity_eV": null}, "ground_state": {"method": "r²SCAN", "program": "dft", "energy_above_hull_meV_per_atom": 0, "magnetic_order": "none"}, "notes_on_the_results": {"notes": ["More than 3.5 Å below the face, neighbouring atoms move 0.8 Å against each other as the slab relaxes, so it may no longer be a piece of this crystal. So its figures are unreliable, and none is given as a value.", "The remaining notes are on the crystal's structure and ground state.", "Only estimates put some other structures of this formula higher, so one may still be lower. They rest partly on a stored DFT result in the DFT code's r²SCAN+rVV10, shifted by a fit to the scale of the DFT code's r²SCAN, and partly on a structure that a learned potential relaxed, and DFT didn't."], "on_the_method": {"known_error": "None applies, since it gives no value."}}, "run_times": {"this_property": ["The learned potential PET-OMat, first guess at the structure, which DFT may not use (28 atoms): 13 s on 4 vCPUs (Intel Xeon).", "The learned potential PET-OMat, screening and relaxations of candidate slabs, 3 runs (at most 128 atoms): from 3.3 min (1 face) to 12 min (13 faces) on 16 vCPUs, summing to 20 min.", "r²SCAN relaxation in a fixed cell, 8 runs (cell with vacuum): from 32 s (56 atoms, 8 k-points, 7 steps) to 3.7 min (84 atoms, 15 k-points, 8 steps) on 16 vCPUs (AMD EPYC), summing to 12 min.", "r²SCAN single point, 12 runs: from 13 s (56 atoms, 6 k-points, cell with vacuum) to 2.7 min (84 atoms, 55 k-points, cell with vacuum) on 16 vCPUs (AMD EPYC), summing to 10 min.", "r²SCAN single point, 2 runs (28 atoms, 45 k-points): 22 to 24 s each on 4 vCPUs (AMD EPYC).", "r²SCAN single point with band energies, 3 runs (84 atoms, cell with vacuum): from 1.8 min (15 k-points, bands at 22 k-points) to 3.4 min (55 k-points, bands at 18 k-points) on 16 vCPUs (AMD EPYC), summing to 7.3 min.", "r²SCAN single point with band energies (28 atoms, 45 k-points, bands at 1 k-point): 26 s on 4 vCPUs (AMD EPYC).", "HSE06 single point with band energies (28 atoms, 45 k-points, bands at 1 k-point): 60 s on 16 vCPUs (AMD EPYC).", "HSE06 single point, 3 runs (56 atoms, cell with vacuum): from 97 s (6 k-points) to 4.0 min (10 k-points) on 16 vCPUs (AMD EPYC), summing to 8.7 min.", "Together these used 16 vCPU-hours.", "These runs were for 4 cuts of its faces together."]}}